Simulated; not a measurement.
{"material": "amorphous Ba₀.₈Si₀.₂O₁.₂ on GaN", "family": "amorphous insulators on GaN and silicon carbide", "design": {"channel": "GaN", "host": "Ba", "guest": "Si", "share": 0.2, "nitrogen": 0}, "what": "band alignment of amorphous Ba₀.₈Si₀.₂O₁.₂ on GaN(0001)", "method": "The line-up is the mean of 10 stacks in r²SCAN, and the insulator's edges are the median of 6 vibrating cells in dielectric-dependent PBE0. All were quenched with the learned potential PET-MAD. The channel's edges are HSE06's, with spin–orbit coupling. The code is our DFT code, but for the channel's lattice and spin–orbit shift and the permittivity, which are VASP's. The interfaces are abrupt, with no interlayer. A stack has a gap if r²SCAN gives it over 0.3 eV at its one k-point. The others are averaged in, and the barriers are unsound if they are the majority. VASP is version 6.6.1, in our patched build r9 for the channel, and our patched build r10 for the permittivity. Stacks and cells of the glass are tested by their structures, with limits of our own, and those that fail are left out of the means. A stack fails if no chain of bonds leads through its insulator, if it holds a molecule of N₂, or if it partly crystallised. A cell of the glass fails for either of the last two reasons, and also counts as partly crystallised if neighbouring cations' bond-order vectors q₆ overlap by over 0.5 on average. One with a bond between two anions is also run in r²SCAN on 2×2×2 k-points, and fails unless it has a gap of at least 0.5 eV there. Any that fail several tests are counted under only one. The method's own check against measurements was made without these tests. In 1 of the 6 cells of the glass that count, the relaxation stopped with a force of over 0.1 eV/Å left. The largest is 0.15 eV/Å. PET-MAD gives forces in two ways, as the gradient of its energy and by a quicker direct prediction, which needn't agree with it. The glass alone was quenched with the gradient. The stacks, and the glasses in the method's own check against measurements, were quenched with the direct forces. On average, the middles of the stacks' films are 87% as dense as the glass. The optical permittivity is from r²SCAN in VASP.", "check_against_measurements": {"summary": "Barriers for holes were compared with 18 photoemission values from three groups, mostly of simple oxides on GaN. A change of insulator within one group's values was 0.63 eV off, against 1.03 eV for predicting no change, but among the metal oxides alone it was hardly better than predicting no change. Barriers for electrons failed the same check (1.6 eV off, no better than no change), and oxynitrides, the interface's own dipole and the other properties are unchecked.", "properties": {"barrier for holes": {"bar": "missed, with an error in a change of 0.63 eV, where 0.5 was allowed and predicting no change gives 1.03", "least_change_taken_as_resolved": "0.65 eV"}}, "failed": {"barrier for electrons": "an error in a change of 1.63 eV, against a bar of 0.50 and 1.60 for predicting no change"}}, "known_limit": "Against 12 measured cases on GaN and SiC, ten of this method's conduction edges were within about 0.8 eV, as often high as low. MgO's was about 3 eV too low, and that of an oxide of Al and Ti 1.5 eV too high. So a change in the barrier for electrons between insulators was no better than predicting none.", "caveats": ["By our own rule, a cell is partly crystallised if its cations' strongest Bragg peak is over half a perfect crystal's. Glassy ones have 0.15 to 0.4 of it, and some lie between.", "The hybrid's gaps of these glasses can miss those of real films by about 2 eV either way. Silica's is 9.9 eV against a measured 8.9 (Afanas'ev and Stesmans, 2000), and MgO's barriers on GaN are 2.3 eV for holes and 0.1 for electrons, against a measured 1.2 and 2.8 (Supardan and colleagues, 2019)."], "percent_of_stacks_with_a_gap": 100.0, "channel_gap_ev": 3.154, "values": {"electron_barrier_ev": 1.487, "hole_barrier_ev": 0.195, "insulator_gap_ev": 4.836, "density_g_cm3": 4.862, "optical_permittivity": 3.234}, "standard_errors_of_sampling": {"electron_barrier_ev": 0.165, "hole_barrier_ev": 0.145, "insulator_gap_ev": 0.112, "density_g_cm3": 0.03, "optical_permittivity": 0.024}, "tests_of_the_structures": {"stacks": {"calculated": 10, "passed": 10}, "cells_of_the_glass": {"calculated": 6, "passed": 6}}, "definitions": "The barrier for holes is the channel's valence edge less the insulator's, and that for electrons is the insulator's conduction edge less the channel's. By our own rule, the glass's valence edge passes over one filled level for every 20 anions, which in oxides usually puts it 0.2 to 0.7 eV under the highest, and with nitrogen can put it further. Its conduction edge passes over up to as many empty levels that are spread over fewer than ten atoms.", "run_times": ["r²SCAN and HSE06 on the channel's crystal in our DFT code (4 atoms): 11 s on 16 vCPUs (Intel Xeon).", "melt and quench of the insulator on the channel with PET-MAD, 10 runs (276 atoms): 1,271 to 3,115 s each on 16 vCPUs (AMD EPYC).", "r²SCAN relaxation of the stack in our DFT code, 10 runs (366 atoms): 627 to 1,611 s each on 16 vCPUs (Intel Xeon).", "melt, quench and vibrations of the glass with PET-MAD, on its energy's gradient, 6 runs (99 atoms): 2,993 to 3,526 s each on 4 vCPUs (AMD EPYC).", "r²SCAN relaxation of the glass in our DFT code, 6 runs (99 atoms): 310 to 1,284 s each on 16 vCPUs (AMD EPYC, Intel Xeon).", "levels of the glass in our DFT code, once with HSE06 and twice with dielectric-dependent PBE0, 6 runs (99 atoms): 324 to 352 s each on 16 vCPUs (AMD EPYC)."]}